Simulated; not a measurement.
{"formula": "La3CS2", "space_group": "Fddd", "property": "surface energy and work function", "of": {"face": "(0 1 0)", "termination": "La, with LaCS2 at 0.15 Å beneath it as cut"}, "method": {"name": "r²SCAN on a slab", "program": "dft", "known_error": "In our r²SCAN tests, work functions were 0.2 eV too low on average and up to 0.7 (37 faces of 16 crystals), and five elements' mean surface energies within 21% of measurement; compounds' are untested."}, "notes": ["The surface stress is rough: in our test on one face of a metal, it went from 0.8 to 1.9 N/m with the mesh and the thickness.", "The cut breaks 14.0 La–La (3.64 to 4.00 Å), 8.0 La–S (2.91 to 3.06 Å) and 4.0 La–C (2.75 Å) bonds per nm², for the two new faces together.", "The slab is bare and stoichiometric. A learned potential (PET-OMat) chose its cut and starting positions, from which r²SCAN relaxed it. A reconstruction may have been missed, and no other thickness was tried."], "values": {"surface_energy_J_per_m2": 0.63, "work_function_eV": 2.19, "tensile_surface_stress_averaged_over_directions_N_per_m": 1.2, "outer_atoms_move_out_from_slab_middle_A": {"La": -0.16}}, "structure": {"origin_choice": 2, "cell": {"a": 8.241, "b": 11.599, "c": 24.355}, "sites": [["La", "16e", 0.3473, 0.125, 0.125], ["La", "32h", 0.1124, 0.3619, 0.2139], ["C", "16g", 0.125, 0.125, 0.0408], ["S", "16g", 0.125, 0.125, 0.377], ["S", "16g", 0.125, 0.125, 0.5443]], "relaxed_in": "r²SCAN", "starting_structure": "a calculated one from the Alexandria database", "slab": {"atoms": 48, "thickness_A": 11.6, "surface_cell": {"a": 8.24, "b": 12.86, "gamma": 108.7}}}, "ground_state": {"method": "r²SCAN", "program": "dft", "energy_above_hull_meV_per_atom": 8, "magnetic_order": "none"}, "run_times": {"this_property": ["The learned potential PET-OMat, first guess at the structure, which DFT may not use (24 atoms): 7 s on 4 vCPUs (AMD EPYC).", "The learned potential PET-OMat, screening and relaxations of candidate slabs, 4 runs: from 61 s (at most 200 atoms, 1 face) to 2.5 min (at most 112 atoms, 13 faces) on 16 vCPUs, summing to 6.9 min.", "r²SCAN relaxation in a fixed cell, 4 runs (cell with vacuum): from 41 s (24 atoms, 36 k-points, 6 steps) to 2.2 min (48 atoms, 18 k-points, 6 steps) on 16 vCPUs, summing to 5.3 min.", "r²SCAN single point (48 atoms, 35 k-points, cell with vacuum): 5.2 min on 4 vCPUs (Intel Xeon Platinum 8488C).", "r²SCAN single point, 6 runs: from 30 s (24 atoms, 64 k-points, cell with vacuum) to 3.6 min (24 atoms, 420 k-points) on 16 vCPUs, summing to 12 min.", "Together these used 6.8 vCPU-hours.", "These runs were for 4 cuts of its faces together."]}}